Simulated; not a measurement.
{"formula": "NiPd3Ge2", "space_group": "Ibam", "property": "relaxed structure and formation energy", "method": {"name": "r²SCAN", "program": "dft", "known_error": "On alloys and other crystals with few anions or none in our tests, it missed measured formation enthalpies by 0.05 eV per atom and volumes by 1.5% on average. Its competing phases and elements may have used any of our builds. Put on one zero, their energies agreed within 0.13 meV per atom in nine of ten, but about one magnetic run in fifty ended in another state."}, "notes": ["A learned potential took the relaxation's first steps, and DFT finished it. No distortion of lower symmetry was looked for, except any that an order of spins or orbitals brings, so the crystal may be unstable against one.", "The hull is built from a list of measured and predicted phases of these elements, in the same method. Most of those were relaxed by a learned potential and then loosely by DFT, which in a few left the potential's cell as it was.", "In our tests the cohesive energies of 22 transition metals missed by 0.4 eV per atom on average, and a compound carries its elements' errors in proportion.", "The states at the Fermi level are averaged over about 0.1 eV.", "A label such as Pd1 counts that element's sites, in the structure's order.", "Our list of phases has no other structure of this formula, so none was compared."], "structure": {"cell": {"a": 5.246, "b": 12.617, "c": 5.263}, "sites": [["Ni", "4a", 0, 0, 0.25], ["Pd", "4b", 0.5, 0, 0.25], ["Pd", "8j", 0.2475, 0.1823, 0], ["Ge", "8j", 0.2291, 0.8745, 0]], "relaxed_in": "r²SCAN", "before_relaxation": {"source": "a calculated one from the Alexandria database", "space_group": "Ibam", "cell": {"a": 5.293, "b": 12.774, "c": 5.318}, "sites": [["Ni", "4a", 0, 0, 0.25], ["Pd", "4b", 0.5, 0, 0.25], ["Pd", "8j", 0.2485, 0.182, 0], ["Ge", "8j", 0.2302, 0.874, 0]]}}, "values": {"formation_energy_eV_per_atom": -0.442, "energy_above_hull_meV_per_atom": 38, "cohesive_energy_eV_per_atom": 4.56, "band_gap_eV": 0.0, "states_at_fermi_level_per_eV_per_atom": 0.16, "unenhanced_sommerfeld_coefficient_mJ_per_K2_per_mol_of_atoms": 0.38, "density_g_per_cm3": 9.98, "volume_Å3_per_atom": 14.51, "magnetic_order": "none", "dimensions_of_bonding": 3, "is_polar": false, "nearest_neighbours_Å": {"Ni–Ge": 2.38, "Pd–Ge": 2.43}, "neighbours": {"Ni": "4 Ge at 2.38 Å, 6 Pd (2 at 2.62 and 4 at 2.95 Å) and 2 Ni at 2.63 Å [cuboctahedron]", "Pd1": "4 Ge at 2.50 Å, 2 Ni at 2.62 Å and 6 Pd (2 at 2.63 and 4 at 2.96 Å) [cuboctahedron]", "Pd2": "5 Ge at 2.43 to 2.84 Å, 2 Ni at 2.95 Å and 6 Pd (2 at 2.96, 2 at 3.13 and 2 at 3.14 Å)", "Ge": "2 Ni at 2.38 Å and 7 Pd at 2.43 to 2.84 Å"}, "shortest_distances_of_other_pairs_Å": {"Ge–Ge": 3.56}, "lowest_mixture_of_other_formulas": [{"formula": "Pd2Ge", "space_group": "P-62m", "share_of_atoms": 0.5, "formation_energy_eV_per_atom": -0.522, "structure_is_from": "the Materials Project"}, {"formula": "NiPdGe", "space_group": "P4/nmm", "share_of_atoms": 0.5, "formation_energy_eV_per_atom": -0.437, "structure_is_from": "the Materials Project"}], "energy_above_that_mixture_meV_per_atom": 38}, "notes_on_the_results": {"notes": ["The formation energy is relative to ferromagnetic fcc Ni, fcc Pd (ferromagnetic in r²SCAN, unlike the real metal; the moments lower that metal by about 10 meV per Pd atom) and diamond Ge.", "No lower state came from starting with parallel spins.", "Its electrons could fill whole bands, but these overlap the next by at least 0.77 eV."]}, "run_times": {"relaxation_and_ground_state": ["The learned potential PET-OMat, first guess at the structure, which DFT may not use (12 atoms): 15 s on 4 vCPUs (AMD EPYC).", "r²SCAN single point, 5 runs (12 atoms): from 21 s (200 k-points, light settings) to 56 s (480 k-points) on 4 vCPUs, summing to 2.8 min.", "r²SCAN relaxation, 2 runs (12 atoms): 10 s (200 k-points, 6 steps) and 12 s (480 k-points, 4 steps) on 16 vCPUs (AMD EPYC).", "r²SCAN single point with band energies (12 atoms, 256 k-points, bands at 215 k-points): 25 s on 16 vCPUs (Intel Xeon).", "Together these used 25 vCPU-minutes."]}}